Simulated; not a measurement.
{"formula": "Cs2LiVS4", "space_group": "Fddd", "property": "Seebeck coefficient against doping and temperature", "of": {"carriers": "holes"}, "method": {"name": "Boltzmann equation at a constant relaxation time, on HSE06's bands with spin–orbit coupling", "program": "The DFT code and BoltzTraP2 26.3.1", "known_error": "In our only tests with gaps over 1 eV in r²SCAN, on three oxides and TiCoSb, whose gaps reach 2.2 eV, it fell short of all 14 measured coefficients, typically by a third. Our tests had bands that were fitted to HSE06's levels at fewer k-points. Our checks add no k-points between the lines that a note describes, so a value can occasionally be off by several times what they show, above all where many bands cross near an edge, as in a supercell."}, "notes": ["Each mass is that of one parabolic band with as many holes and the same conductivity or Seebeck coefficient.", "While one sign of carrier conducts, the coefficient depends on how the relaxation time changes with energy, and not on its length. The second set of values has scattering in proportion to the density of states, which in doped crystals missed measurements by more, nearly always falling short, and sometimes had the wrong sign.", "Doping only moves the Fermi level in the static crystal's bands, which is crude at 10²¹ per cm³. Phonon drag and polarons are left out, and whether the crystal can be so doped or so heated isn't calculated.", "The remaining notes are on the crystal's structure and ground state.", "The gap in r²SCAN+rVV10 is typically 20 to 30% too narrow, by our tests."], "caution": "Some of these results are doubtful; see the notes after them.", "structure": {"origin_choice": 2, "cell": {"a": 5.831, "b": 13.601, "c": 24.207}, "sites": [["Cs", "16g", 0.125, 0.125, 0.4475], ["Li", "8a", 0.125, 0.125, 0.125], ["V", "8b", 0.125, 0.125, 0.625], ["S", "32h", 0.0921, 0.2847, 0.9257]], "relaxed_in": "r²SCAN+rVV10", "starting_structure": "a measured one from the Crystallography Open Database"}, "values": {"net_doping_per_cm3": [1e+18, 1e+19, 1e+20, 1e+21], "seebeck_coefficient_microvolt_per_K": {"300 K": [639, 441, 247, 79], "600 K": [720, 521, 324, 138], "900 K": [768, 570, 372, 181]}, "seebeck_coefficient_with_scattering_by_density_of_states_microvolt_per_K": {"300 K": [589, 391, 203, 42], "600 K": [670, 472, 276, 87], "900 K": [719, 521, 323, 133]}, "seebeck_coefficient_by_axis_microvolt_per_K": {"a": {"300 K": [645, 447, 253, 82], "600 K": [726, 528, 331, 146], "900 K": [778, 580, 382, 193]}, "b": {"300 K": [636, 438, 244, 74], "600 K": [709, 510, 313, 122], "900 K": [746, 548, 350, 153]}, "c": {"300 K": [564, 367, 176, 126], "600 K": [737, 539, 350, null], "900 K": [null, null, null, null]}}, "conductivity_over_relaxation_time_1e18_per_ohm_m_s": {"300 K": [0.012, 0.12, 1.1, 9.8], "600 K": [0.0092, 0.092, 0.91, 7.7], "900 K": [0.0071, 0.071, 0.7, 6.1]}, "conductivity_over_relaxation_time_by_axis_1e18_per_ohm_m_s": {"a": {"300 K": [0.019, 0.19, 1.9, 17], "600 K": [0.016, 0.16, 1.6, 14], "900 K": [0.013, 0.13, 1.3, 11]}, "b": {"300 K": [0.014, 0.14, 1.4, 12], "600 K": [0.011, 0.11, 1.1, 8.7], "900 K": [0.0077, 0.077, 0.76, 6.3]}, "c": {"300 K": [0.001, 0.01, 0.085, 0.39], "600 K": [0.00062, 0.0062, 0.059, null], "900 K": [null, null, null, null]}}, "fermi_level_below_the_valence_band_top_eV": {"300 K": [-0.13, -0.07, 0.0, 0.1], "600 K": [-0.32, -0.2, -0.07, 0.07], "900 K": [-0.53, -0.35, -0.17, 0.03]}, "conductivity_mass_in_electron_masses": {"300 K": [2.4, 2.4, 2.5, 2.9], "600 K": [3.0, 3.1, 3.1, 3.6], "900 K": [4.0, 4.0, 4.0, 4.6]}, "seebeck_mass_in_electron_masses": {"300 K": [3.1, 3.1, 3.1, 2.8], "600 K": [2.9, 2.9, 2.9, 2.7], "900 K": [2.8, 2.8, 2.8, 2.7]}, "highest_power_factor_over_relaxation_time_1e10_W_per_m_K2_s": {"300 K": 8.5, "600 K": 16, "900 K": 20}, "doping_at_that_power_factor_per_cm3": {"300 K": 3e+20, "600 K": 6e+20, "900 K": 1e+21}, "seebeck_coefficient_at_that_power_factor_microvolt_per_K": {"300 K": 159, "600 K": 176, "900 K": 181}, "gap_of_these_bands_eV": 2.62}, "ground_state": {"method": "r²SCAN+rVV10", "program": "dft", "energy_above_hull_meV_per_atom": 0, "magnetic_order": "none"}, "notes_on_the_results": {"notes": ["HSE06's levels were calculated at every k-point. A rough fit to them, from r²SCAN's bands, served only to choose the first of those k-points.", "The bands have a gap of 2.62 eV, against a gap of 1.85 eV in r²SCAN with spin–orbit coupling.", "The sums count the calculated bands' states within 1.2 eV of the band edges, with BoltzTraP2's limit on the Fermi function's argument (fd._FD_XMAX) set to 60. For the second set, our script finds the mean squared velocity at each energy in bins of 0.005 meV, on up to eight randomly shifted k-meshes.", "BoltzTraP2 interpolated the bands from 234 k-points that symmetry leaves distinct, and misses further points near the edges by about 1 meV. The crystal's lattice planes lie up to 12.1 Å apart, so each k-point near a band edge was put on a line of 16 across the zone, at right angles to those planes. As a check, the sums were repeated with lines of half as many, and with a Fourier series that is smoother from one line to the next, each time with other random shifts. That changes the given tables of Seebeck coefficients and conductivities by 4% or less, with a coefficient's size taken as at least 86 μV/K and at most 500. Any that it changes by over 5%, or doesn't give, is null, as is an axis's coefficient wherever its conductivity is. So is any mass or power factor that rests on one, or itself changes by over 10%, or whose best doping isn't settled.", "The values without an axis are for grains of all orientations side by side. It can conduct under 5% as well along c as it does at best, so the coefficient there is of little use.", "The highest power factor is sought among the dopings of 10¹⁷ to 10²¹ per cm³ that give the coefficient the carriers' own sign, and leave the Fermi level within 0.5 eV of the gap. At 900 K it is still rising at one of those limits."]}, "run_times": {"this_property": ["r²SCAN single point, 2 runs (16 atoms): 14 s (20 k-points) and 22 s (80 k-points) on 4 vCPUs (AMD EPYC).", "r²SCAN single point with band energies (16 atoms, 20 k-points, bands at 63 k-points): 10 s on 16 vCPUs (AMD EPYC).", "r²SCAN single point with band energies (16 atoms, 20 k-points, bands at 5 k-points): 14 s on 4 vCPUs (AMD EPYC).", "r²SCAN+SOC single point with band energies, 3 runs (16 atoms, 20 k-points): from 13 s (bands at 6 k-points) to 33 s (bands at 50 k-points) on 16 vCPUs (AMD EPYC), summing to 67 s.", "Gaussian-process model of a hybrid's correction to the bands, 3 runs: 1 s each on 4 vCPUs (Intel Xeon), summing to 3 s.", "HSE06+SOC single point with band energies, 2 runs (16 atoms, 12 k-points, light settings): 1.8 min (bands at 12 k-points) and 2.0 min (bands at 18 k-points) on 32 vCPUs (AMD EPYC).", "HSE06+SOC single point with band energies, 3 runs (16 atoms, 12 k-points, light settings): from 12 min (bands at 73 k-points) to 25 min (bands at 90 k-points) on 32 vCPUs (Intel Xeon), summing to 52 min.", "BoltzTraP2, band interpolation and Boltzmann transport, 3 runs (16 atoms, 16 bands): from 21 s (130 irreducible k-points) to 25 s (234 irreducible k-points) on 4 vCPUs (AMD EPYC), summing to 70 s.", "Together these used 30 vCPU-hours."]}}